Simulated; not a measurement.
{"formula": "SrCaP2", "space_group": "P-62m", "property": "spin–orbit splittings at the band edges", "method": {"name": "r²SCAN with spin–orbit coupling", "program": "dft", "known_error": "In our tests on 11 semiconductors with no atom heavier than tellurium, r²SCAN's split-off energies were typically 5% under the measured ones (in Carrier and Wei, arXiv:cond-mat/0403409), while its gaps are usually too narrow, and its spin splittings have had only one test against measurement (Sakano et al., arXiv:1205.3005)."}, "notes": ["The bands, and so the gap, were made self-consistent with spin–orbit coupling, with no atom moved."], "caution": "The crystal's structure or ground state is in some doubt; see the notes after the results.", "structure": {"cell": {"a": 7.794, "c": 5.924}, "sites": [["Sr", "3f", 0.3618, 0, 0], ["Ca", "3g", 0.6927, 0, 0.5], ["P", "2e", 0, 0, 0.194], ["P", "4h", "1/3", "2/3", 0.3093]], "relaxed_in": "r²SCAN+rVV10", "starting_structure": "a calculated one, made by putting other elements into a structure from the Materials Project or the Crystallography Open Database and relaxing it with the learned potential PET-OMat"}, "values": {"r²SCAN_gap_without_the_coupling_eV": 0.74, "r²SCAN_gap_with_the_coupling_eV": 0.73, "valence_top_at": "Γ", "conduction_bottom_at": "A", "valence_spin_splitting_meV": 0, "valence_spin_splitting_coefficient_α_eV_Å": "under 0.05", "conduction_spin_splitting_meV": 0, "conduction_spin_splitting_coefficient_α_eV_Å": "under 0.05"}, "ground_state": {"method": "r²SCAN+rVV10", "program": "dft", "energy_above_hull_meV_per_atom": 0, "magnetic_order": "none"}, "notes_on_the_results": {"notes": ["Without the coupling, neither edge is a threefold level that lies clear of the other bands, so no split-off energy is given.", "Spins at the valence edge: the band's two branches lie within 1 meV of each other. Near Γ they have no splitting that is linear in k, or one with a coefficient under 0.05 eV Å.", "Spins at the conduction edge: the band's two branches lie within 1 meV of each other. Near A they have no splitting that is linear in k, or one with a coefficient under 0.05 eV Å.", "The remaining notes are on the crystal's structure and ground state.", "At its size, the gap in r²SCAN+rVV10 is typically 20 to 40% too narrow, by our tests, and can be under half the real one."]}, "run_times": {"this_property": ["r²SCAN single point, 2 runs (12 atoms): 8 s (36 k-points) and 18 s (175 k-points) on 4 vCPUs (AMD EPYC).", "r²SCAN single point with band energies (12 atoms, 96 k-points, bands at 65 k-points): 12 s on 16 vCPUs (AMD EPYC).", "r²SCAN single point with band energies, 2 runs (12 atoms, 96 k-points): 12 s (bands at 6 k-points) and 19 s (bands at 22 k-points) on 4 vCPUs (AMD EPYC).", "r²SCAN+SOC single point with band energies (12 atoms, 80 k-points, with a search for the band edges over many further k-points): 37 s on 16 vCPUs (AMD EPYC).", "Together these used 17 vCPU-minutes."]}}